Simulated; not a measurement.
{"formula": "CdMoTeO6", "space_group": "P-42_1m", "property": "relaxed structure and ground state", "method": {"name": "PBE", "program": "VASP 6.6.1", "in_general": "The crystal is relaxed with density functional theory in VASP, a plane-wave PAW code, using PBE, a GGA functional, with spin. DFT starts from a learned potential's guess (PET-MAD or PET-OMat) where that lies near the starting structure, and from the starting structure too where the guess goes far. A few collinear magnetic orders are tried wherever a moment survives, and the relaxation keeps the starting symmetry unless such an order lowers it. All this is at 0 K, for perfectly ordered crystals, without zero-point energy, spin–orbit coupling, a Hubbard U or long-range dispersion forces. VASP gives the energies, forces and stresses, and our own optimiser moves the atoms and the cell, with the stress corrected for the finite cutoff."}, "values": {"volume_Å3_per_atom": 15.01, "density_g_per_cm3": 5.31, "formation_energy_eV_per_atom": -1.509, "band_gap_eV": 3.2, "least_direct_gap_eV": 3.31, "magnetic_order": "none"}, "structure": {"cell": {"a": 5.342, "c": 9.467}, "sites": [["Cd", "2a", 0, 0, 0], ["Mo", "2c", 0, 0.5, 0.3101], ["Te", "2c", 0, 0.5, 0.7485], ["O", "4e", 0.1816, 0.6816, 0.4198], ["O", "4e", 0.2832, 0.7832, 0.7873], ["O", "4e", 0.3086, 0.8086, 0.1193]], "relaxed_in": "PBE", "starting_structure": "a measured one from the Crystallography Open Database", "before_relaxation": {"space_group": "P-42_1m", "cell": {"a": 5.286, "c": 9.066}, "sites": [["Cd", "2a", 0, 0, 0], ["Mo", "2c", 0, 0.5, 0.314], ["Te", "2c", 0, 0.5, 0.7424], ["O", "4e", 0.1803, 0.6803, 0.4299], ["O", "4e", 0.2821, 0.7821, 0.7872], ["O", "4e", 0.309, 0.809, 0.1231]]}}, "measured": ["Measured at an unlisted temperature: a = 5.286 Å and c = 9.066 Å (Zhao et al., Journal of Materials Chemistry C, 2013; COD 7233205). The relaxed volume is 6.7% larger. In the measured cell, the relaxed fractional coordinates put every atom within 0.10 Å of its measured place."], "notes_on_the_results": {"notes": ["Relaxed CdMoTeO₆: space group P-42_1m, 18 atoms in the primitive cell, 15.01 Å³ per atom, 5.31 g/cm³", "Neighbours: Cd has 8 O (4 at 2.24 and 4 at 2.77 Å). Mo has 4 O (2 at 1.72 and 2 at 1.88 Å) [MoO₄ tetrahedron, angles 106 to 121°]. Te has 4 O (2 at 1.91 and 2 at 2.17 Å, the nearest two 98° apart). O1 has 1 Mo at 1.72 Å. O2 has 1 Mo at 1.88 Å, 1 Te at 2.17 Å (Mo–O–Te 141°) and 2 Cd at 2.77 Å. O3 has 1 Te at 1.91 Å and 2 Cd at 2.24 Å. The shortest Cd–Cd distance is 3.78 Å and Cd–Mo 3.97 Å.", "The strongest bonds, judged by their lengths, form layers, and the shortest contact between those is O–O at 3.16 Å.", "Formation energy: −1.509 eV per atom, from hcp Cd (space group P6_3/mmc), bcc Mo (space group Im-3m), trigonal Te (space group P3_121) and O₂ molecules.", "Magnetism: no moments survive from a start with parallel spins.", "Band gap (PBE): 3.20 eV, indirect, from Γ to a point near k = (0.46, 0, 0.48). The least direct gap is 3.31 eV, at a point near k = (0.45, 0.06, 0.5). Here k is in the reciprocal axes of the conventional cell."]}, "run_times": {"this_calculation": ["VASP, PBE single point (18 atoms, 18 k-points, spin-polarised, light settings): 44 s on 32 vCPUs (AMD EPYC).", "The learned potential PET-OMat, finite-difference Hessian to precondition DFT's relaxation, 2 runs (18 atoms): 7 to 11 s each on 4 vCPUs (AMD EPYC).", "VASP, PBE relaxation, 2 runs (18 atoms): 89 s (72 k-points, 3 steps) and 2.1 min (18 k-points, 6 steps) on 32 vCPUs.", "VASP, PBE single point with band energies (18 atoms, 36 k-points, bands at 100 k-points): 1.8 min on 32 vCPUs (AMD EPYC).", "Together these used 3.3 vCPU-hours."]}}